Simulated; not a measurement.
{"material": "amorphous Zr₇₆Hf₁₂Ti₁₂ oxide", "nominal_atomic_percent": {"Hf": 4.0, "O": 66.67, "Ti": 4.0, "Zr": 25.33}, "how_its_cells_were_made": "The learned potential PET-MAD-S 1.6 cooled 6 melts of about 100 atoms (starting temperature 3200 to 3700 K) at 70 to 240 K/ps, with its pressure corrected to DFT's, to 45% of their starting temperature, and then to 300 K in a few ps. VASP, in r²SCAN+rVV10 without spin, then relaxed each glass's atoms and volume at 0 K. Springs kept the hot anions from pairing. So fast a quench leaves more disorder than a real glass has, and the composition may really crystallise or unmix.", "cell": "Number 2 of 6. One cell's values scatter about the glass's.", "atoms_in_the_cell": {"Hf": 4, "O": 66, "Ti": 4, "Zr": 25}, "structure": {"method": "A learned potential's quench, last relaxed in r²SCAN+rVV10 by our DFT code.", "cubic_cell_side_angstrom": 10.96, "positions_angstrom": {"Hf": [[4.27, 6.28, 4.2], [9.44, 1.18, 2.07], [0.34, 1.93, 6.46], [6.64, 6.56, 7.32]], "O": [[10.54, 8.68, 6.07], [8.56, 10.34, 8.79], [3.32, 1.16, 5.18], [7.89, 10.09, 5.9], [0.83, 5.44, 10.41], [4.81, 3.09, 2.71], [3.43, 5.33, 2.6], [3.99, 6.5, 8.36], [2.37, 4.44, 8.18], [5.03, 6.26, 6.11], [8.82, 5.04, 10.17], [0.09, 0.49, 0.58], [3.14, 10.88, 0.88], [5.79, 3.13, 10.79], [2.78, 8.01, 9.93], [10.85, 8.72, 9.4], [10.96, 5.99, 8.13], [10.31, 3.44, 7.43], [8.11, 4.93, 2.17], [1.57, 7.45, 2.06], [0.33, 9.25, 3.83], [5.78, 8.56, 7.45], [10.42, 5.97, 1.53], [5.09, 9.06, 9.83], [7.76, 2.03, 2.52], [6.85, 2.84, 5.35], [7.8, 2.52, 7.95], [2.75, 9.81, 3.74], [3.32, 5.55, 10.83], [8.71, 10.35, 3.23], [9.9, 6.77, 3.88], [5.98, 4.64, 7.94], [4.29, 2.61, 7.76], [8.0, 8.42, 10.94], [10.59, 0.9, 3.69], [2.45, 3.53, 1.2], [8.08, 5.51, 6.34], [6.18, 0.72, 9.1], [4.74, 8.19, 4.1], [3.42, 1.94, 10.25], [3.57, 9.65, 6.23], [9.34, 1.23, 6.19], [5.86, 5.69, 0.78], [7.6, 7.54, 2.38], [10.26, 3.02, 1.64], [6.14, 5.36, 3.84], [7.13, 7.68, 5.36], [2.2, 1.66, 2.65], [8.45, 0.01, 0.69], [3.59, 10.71, 8.58], [6.48, 6.87, 9.53], [4.5, 7.97, 1.41], [10.07, 8.83, 1.37], [1.23, 2.64, 4.94], [8.27, 7.73, 8.0], [0.9, 2.73, 9.87], [5.76, 10.39, 0.97], [2.41, 6.94, 4.86], [5.69, 0.3, 6.49], [1.82, 7.94, 7.45], [1.93, 1.54, 7.6], [3.59, 4.36, 5.14], [0.74, 10.93, 5.88], [9.02, 4.1, 4.29], [0.94, 4.59, 3.1], [6.06, 10.11, 3.44]], "Ti": [[10.86, 7.81, 2.63], [10.01, 4.5, 2.64], [3.89, 0.64, 6.76], [2.44, 2.7, 8.85]], "Zr": [[1.74, 8.61, 5.41], [6.72, 3.38, 3.45], [10.24, 7.82, 7.79], [10.46, 4.39, 9.33], [3.72, 8.74, 8.11], [9.95, 9.91, 10.7], [7.81, 6.21, 0.59], [9.74, 10.33, 4.97], [6.05, 2.8, 8.91], [4.61, 0.08, 10.4], [5.93, 9.33, 5.36], [1.6, 5.59, 1.37], [7.95, 6.38, 4.09], [4.11, 4.71, 7.06], [7.47, 9.56, 1.9], [1.97, 6.43, 9.02], [4.29, 9.59, 2.44], [1.83, 1.59, 0.67], [4.48, 4.12, 0.98], [4.65, 7.09, 10.62], [7.08, 8.9, 9.24], [1.61, 0.43, 4.07], [2.62, 3.49, 3.56], [7.65, 0.53, 7.36], [8.49, 3.59, 6.2]]}}, "density": {"method": "The volume that VASP's r²SCAN+rVV10 gave after the learned potential's quench.", "known_error": "It was 4% from the measured density (root mean square) in 45 oxide glasses and dense films.", "g_per_cm3": 5.35}, "thermal_conductivity": {"method": "Calculated by the harmonic theory of Allen and Feldman, in r²SCAN+rVV10 without spin, by our plane-wave PAW DFT code. That relaxed the cell's atoms again at its volume, to 0.003 eV/Å, and found its force constants by perturbation theory, at 500 eV and Γ. They were interpolated to 4×4×4 wavevectors, with the long-ranged forces of the Born charges. A mode's diffusivity sums its couplings to the others by the heat flux, and we gave that sum's delta function a Gaussian's standard deviation of 1.1 meV, which is four spacings of the lower half of the modes. The modes have Bose–Einstein statistics, and the structure is frozen at every temperature. Anharmonicity, the long free paths of sound waves, any electrons' heat and a film's interfaces are left out.", "known_error": "It usually reads low, and it failed its check on films. For about 55 bulk oxide glasses at room temperature, it gave a median 0.8 of the measured value, and 0.65 to 1.1 for eight in ten. About a quarter of those were measured as diffusivities, which we multiplied by our own heat capacities. For 19 oxide and nitride films the median was 0.8 too, but that range was 0.5 to 1.6, and it predicted the changes between one laboratory's films no better than assuming none. In–Zn and In–Ga–Zn oxides read 0.45 to 0.75, and no oxide of Hf or Zr could be checked. Other temperatures are nearly unchecked, and the cold values can be much lower still, as Si₃N₄'s was at 100 K.", "at_300_k_w_per_m_k": 0.912, "along_x_y_and_z_at_300_k_w_per_m_k": [0.932, 0.855, 0.951], "by_temperature_w_per_m_k": {"100 K": 0.44, "150 K": 0.621, "200 K": 0.752, "250 K": 0.845, "300 K": 0.912, "400 K": 0.997, "500 K": 1.04, "600 K": 1.07}}, "dielectric_response": {"method": "Perturbation theory in r²SCAN+rVV10 by our DFT code, on a shifted 2×2×2 mesh, with the ions' part from the harmonic modes at Γ. One soft mode can dominate that part in a cell.", "known_error": "These weren't themselves checked against measurements. In 356 oxide cells both constants were a median 2% above those of a method in VASP, whose static constant erred by about 25% against measured oxides. That one was 1.6 to 1.8 times too high for five of nine films with much La or Zr, and only 0.4 to 0.6 of the four highest measured constants, those of Nb₂O₅, SrTa₂O₆, LaLuO₃ and a bismuth borate.", "electronic_dielectric_constant": 4.42, "static_dielectric_constant": 20.5, "mean_born_charges_e": {"Hf": 5.13, "O": -2.51, "Ti": 4.62, "Zr": 5.08}}, "notes_on_the_results": {"remarks": ["1 of the 6 melts showed Bragg peaks at first, and ended amorphous only when cooled again, faster."]}, "run_times": ["r²SCAN+rVV10 relaxation, perturbation theory with a field and Allen–Feldman sums in our DFT code (99 atoms): 565 s on 16 vCPUs (AMD EPYC)."]}